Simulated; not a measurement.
{"formula": "Fe3IrP8", "space_group": "P2/m", "property": "electric field gradients and quadrupole couplings", "method": {"name": "r²SCAN", "program": "dft", "known_error": "These runs use the DFT code's usual PAW data, as the ground state did."}, "notes": ["The gradients are for atoms at rest. Vzz is the tensor's principal value of largest size. A coupling is the size of eQVzz/h, for the isotope's tabulated quadrupole moment Q (Stone, IAEA, INDC(NDS)-0833, 2021). A site's number counts its element's sites in the structure's order.", "Spin–orbit coupling is left out, which can move the gradients at and beside Ir. In our tests it moved some heavy elements' by next to nothing, and Bi's in Bi₂Se₃ by over half.", "The gradients are those of the magnetic state, whose order, uneven filling of the orbitals or slight distortion can give a site a gradient or an asymmetry that the structure's symmetry forbids. Where it makes a site's atoms differ, the largest is given. An NQR line leaves out the hyperfine field of that order, which would split it.", "The remaining notes are on the crystal's structure and ground state.", "r²SCAN puts the magnetic metals Cr, Fe and Co too low in energy beside many of their compounds, so one that has been made can seem unstable, most of all where that element is among its competing phases.", "r²SCAN can give a metal moments that are too large, or that the real one lacks, and can choose the wrong order."], "caution": "Some of these results are doubtful; see the notes after them.", "structure": {"cell": {"a": 4.956, "b": 2.823, "c": 11.377, "beta": 89.99}, "sites": [["Fe", "1a", 0, 0, 0], ["Fe", "2n", 0.4972, 0.5, 0.7525], ["Ir", "1c", 0, 0, 0.5], ["P", "2m", 0.174, 0, 0.6955], ["P", "2m", 0.1777, 0, 0.1818], ["P", "2n", 0.3264, 0.5, 0.936], ["P", "2n", 0.3487, 0.5, 0.4279]], "relaxed_in": "r²SCAN", "starting_structure": "a calculated one, made by putting other elements into a structure from the Materials Project or the Crystallography Open Database and relaxing it with the learned potential PET-OMat"}, "values": {"sites": {"Fe1": {"Vzz_1e21_V_per_m2": 12.7, "asymmetry": 0.99}, "Fe2": {"Vzz_1e21_V_per_m2": 6.75, "asymmetry": 0.83}, "Ir": {"Vzz_1e21_V_per_m2": 38.3, "asymmetry": 0.84, "Vzz_axis": "along b", "isotope": "191Ir", "quadrupole_coupling_size_MHz": 755, "highest_NQR_line_MHz": 419}, "P1": {"Vzz_1e21_V_per_m2": -5.87, "asymmetry": 0.5}, "P2": {"Vzz_1e21_V_per_m2": -8.21, "asymmetry": 0.42}, "P3": {"Vzz_1e21_V_per_m2": -7.82, "asymmetry": 0.65}, "P4": {"Vzz_1e21_V_per_m2": -8.0, "asymmetry": 0.76}}}, "ground_state": {"method": "r²SCAN", "program": "dft", "energy_above_hull_meV_per_atom": 62, "magnetic_order": "ferromagnetic", "kind_of_order_is_decided_in_this_method": false}, "notes_on_the_results": {"notes": ["By Löwdin's projections in the DFT code, Ir's d orbitals hold 7.93 electrons, and dxy + dx²−y² − (dxz + dyz)/2 − dz² is +0.15, with z along the axis of Vzz. These counts move charge from anions to cations, so they compare only between sites with like neighbours, and to about 0.03 electron. A positive imbalance makes Vzz more positive, but uneven p orbitals, which aren't counted, often outweigh it.", "The gradient at Ir is less sure than the known error says.", "At Fe1, Fe2, P1, P2, P3 and P4, a coarser mesh of k-points may change the gradient by up to a quarter, or by 0.04 × 10²¹ V/m² where it is small.", "Where the asymmetry is near 1, Vzz's sign and axis say little.", "The remaining notes are on the crystal's structure and ground state.", "The magnetic order is undecided, since the lowest states are too close to rank with confidence."]}, "run_times": {"this_property": ["r²SCAN single point with electric field gradients (12 atoms, 1,152 k-points, spin-polarised): 52 s on 16 vCPUs (Intel Xeon).", "r²SCAN single point with electric field gradients on a coarser k-mesh as a check (12 atoms, 504 k-points, spin-polarised): 81 s on 4 vCPUs (Intel Xeon).", "r²SCAN single point (12 atoms, 640 k-points, spin-polarised): 45 s on 16 vCPUs (AMD EPYC).", "Together these used 31 vCPU-minutes."]}}